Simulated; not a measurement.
{"formula": "Li2HPO3·H2O", "space_group": "P2_1/c", "property": "point defect", "of": {"defect": "Ho on Li's site", "site": ["Li", "4e", 0.3069, 0.1569, 0.4399]}, "method": {"name": "r²SCAN+rVV10 supercell at one k-point, searched from several starting structures in PBEsol, corrected for its size, and set against HSE06's band edges, with the 4f electrons of Ho held in the core, as many as Ho³⁺ has", "program": "VASP 6.6.1, with our DFT code for the band edges and the permittivity, and pydefect 0.10.1 for the correction", "known_error": "This sort of defect wasn't checked systematically, but donors' levels deeper than 0.1 eV were 0.4 eV from measured ones on average, and anion vacancies' 0.6 eV; any level at which the 4f shell of Ho gains or loses an electron is missing, and so is any charge that needs one; formation energies were 0.5 eV off for Schottky and Frenkel pairs, nearly all in halides, and a like calculation of neutral oxygen vacancies was 0.8 eV off."}, "notes": ["Charges from +2 to −4 were calculated, in a supercell of 160 atoms whose images lie 10.0 Å apart. There, at one mean-value k-point, away from Γ, VASP relaxed 30 defect structures with PBEsol, and then, with r²SCAN+rVV10, the best at each charge that the defect held. A relaxation stops, often at its first step in the second functional, once it is predicted to gain under 4 meV more in the first or 8 meV in the second, and that gain is counted. One that runs out of steps may have up to 50 meV left. The size correction (after Kumagai and Oba) uses a static permittivity of 4.0 to 5.9 by axis. Of three sites it is on the one that is lowest at a charge of +2, by 0.14 and 0.21 eV in PBEsol. Its other charges were started only there, and on another site its levels may differ. Of the four sites that Li has, only three were calculated.", "Only the nearest neighbours are listed, so longer bonds may be left out.", "The remaining notes are on the crystal's structure and ground state.", "The gap in r²SCAN+rVV10 is typically 20 to 30% too narrow, by our tests."], "caution": "Some of these results are doubtful; see the notes after them.", "structure": {"cell": {"a": 4.985, "b": 8.975, "c": 16.646, "beta": 93.41}, "sites": [["Li", "4e", 0.1771, 0.1478, 0.0468], ["Li", "4e", 0.1887, 0.6796, 0.6114], ["Li", "4e", 0.3047, 0.6686, 0.9461], ["Li", "4e", 0.3069, 0.1569, 0.4399], ["H", "4e", 0.0755, 0.7358, 0.2511], ["H", "4e", 0.2271, 0.0111, 0.8078], ["H", "4e", 0.2271, 0.0632, 0.288], ["H", "4e", 0.3062, 0.0225, 0.6818], ["H", "4e", 0.2884, 0.0802, 0.1984], ["H", "4e", 0.3886, 0.7341, 0.2426], ["P", "4e", 0.2002, 0.0113, 0.602], ["P", "4e", 0.3023, 0.0019, 0.8905], ["O", "4e", 0.1054, 0.5066, 0.8952], ["O", "4e", 0.18, 0.6394, 0.4222], ["O", "4e", 0.185, 0.1425, 0.9276], ["O", "4e", 0.2238, 0.7112, 0.7281], ["O", "4e", 0.2623, 0.1378, 0.2473], ["O", "4e", 0.3021, 0.1481, 0.5581], ["O", "4e", 0.3106, 0.6331, 0.0671], ["O", "4e", 0.3907, 0.0002, 0.1028]], "relaxed_in": "r²SCAN+rVV10", "starting_structure": "a calculated one from the Materials Project"}, "values": {"stable_charges": null, "transition_levels": null, "formation_energy_with_fermi_level_at_valence_band_top_eV": null, "formation_energy_with_fermi_level_in_mid_gap_eV": null}, "ground_state": {"method": "r²SCAN+rVV10", "program": "our DFT code", "energy_above_hull_meV_per_atom": 18, "magnetic_order": "none"}, "notes_on_the_results": {"notes": ["The band edges are HSE06's, by our DFT code, 7.9 eV apart. Aligned by the mean electrostatic potential, HSE06's valence-band top lies 0.72 eV below r²SCAN+rVV10's, and its conduction-band bottom 0.39 eV above r²SCAN+rVV10's, whose gap is 6.81 eV with the supercell's settings. Unless it is said below, a deep level stays put while those edges move, so its depth changes by that edge's shift.", "The defect's levels aren't settled, since at a charge of +1 and −1 a run didn't finish or didn't settle, and at a charge of −4 the whole cell rearranged. Started from the same rearrangement, the perfect supercell gains nothing that matters in PBEsol, so the rearrangement is the defect's own, and reaches too far for this cell.", "The study goes on without counting those runs of the defect, so none of the numbers below is settled. That leaves no calculated state at a charge of −4, though one there may be stable. It may lie far lower, so any formation energy below may be far too high, and any charge beyond those that were calculated is a guess. As the Fermi level rises through the gap, the defect's charge goes from +2 to 0, then −2. (+2/0) lies 5.03 eV above the valence-band top and 2.89 eV below the conduction-band bottom. It takes more than one electron at once (negative U), and there the charge +1 lies 0.17 eV higher. (0/−2) lies 6.29 eV above the valence-band top and 1.62 eV below the conduction-band bottom. It takes more than one electron at once (negative U), and there the charge −1 lies 0.61 eV higher.", "At a charge of +2, it has 7 O at 2.17 to 2.56 Å, where Li had 4 O at 1.90 to 1.97 Å, and lies 1.2 Å off the site, and 2 H atoms have moved 1.3 to 1.4 Å away from the defect's site. At a charge of 0, it has 4 O at 2.03 to 2.41 Å, where Li had 4 O at 1.90 to 1.97 Å, and lies 0.8 Å off the site, and one O atom has moved 1.5 Å off its site. At a charge of −2, it has 4 O at 1.98 to 2.40 Å, where Li had 4 O at 1.90 to 1.97 Å, and 2 O atoms have moved 1.1 to 1.4 Å off their sites.", "Formation energy, not settled: 3.92 eV with the Fermi level in mid-gap (−3.99 eV at the valence-band top and 2.81 eV at the conduction-band bottom), with chemical potentials, counted from the elements at 0 K, of −7.00 eV for Ho and −2.54 eV for Li, in equilibrium with solid LiH₂PO₄ from the Materials Project and solid HoPO₄ from the Materials Project. By these energies the crystal can't form from H₂ and O₂ at 1000 K and 1 bar (−0.71 eV for H and −1.10 eV for O), so, of the growths that its competing phases allow, the one that needs the least of those gases is taken, whether or not it is the best. Where the energy is below zero, the defect would form until it had moved the Fermi level. These energies put the crystal 17 meV per atom above its competing phases of other formulas, which is within the functional's error, so it is taken as level with them, which narrows the chemical potentials' range or fixes them.", "At a charge of 0 the defect can capture a hole from the valence-band top, which frees 4.85 eV. Its luminescence isn't settled, since its levels aren't, so these numbers are only for information. The atoms then move, by 19.1 amu^½ Å in mass-weighted distance, and give 3.28 eV to phonons, so the emission peaks at 1.57 eV. Of that relaxation, 0.32 eV is the correction for the cell's size, mostly for the ions' polarisation beyond it. The motion and its forces are only those within the cell. By the forces that set off that motion, the phonons' mean energy is 55 meV, and so the Huang–Rhys factor is 60. That makes the band 1.00 eV wide at half its height in the cold, and 1.13 eV at 300 K. The two states' parabolas cross 0.19 eV up, which is the classical barrier to capture without light. Any error in HSE06's gap passes into these energies. This capture is at the level (+1/0), 4.85 eV above the valence-band top and 3.06 eV below the conduction-band bottom. That isn't among the levels above, since the state at a charge of +1 misses being stable by 0.17 eV where it comes nearest. In that state, with one unpaired electron and 65% of the atoms' spin on one Ho, it has 5 O at 2.21 to 2.36 Å, where Li had 4 O at 1.90 to 1.97 Å (of which 1 O is now 3.47 Å away), and lies 1.6 Å off the site, and one H atom has moved 1.5 Å away from the defect's site.", "At a charge of +1, −1, −2 and −4 at least one starting structure didn't settle, or rearranged the whole cell, and is left out. The 4f electrons of Ho are held in the core, so any band edge, level or trapping that they would bring is left out.", "These further numbers aren't settled. A state at a charge of −4 isn't counted, since the whole cell rearranged. If it is counted, then by r²SCAN+rVV10's own states, at +2, +1, 0, −1, −2, −3 and −4, (−2/−4) lies 1.61 eV below the conduction-band bottom."]}, "run_times": {"this_property": ["Our DFT code, r²SCAN single point, 2 runs (80 atoms): 9 s (16 k-points) and 26 s (60 k-points) on 16 vCPUs (AMD EPYC).", "Our DFT code, r²SCAN single point with band energies, 3 runs (80 atoms): from 11 s (16 k-points, bands at 5 k-points) to 33 s (16 k-points, bands at 44 k-points) on 16 vCPUs (AMD EPYC), summing to 57 s.", "Our DFT code, HSE06 single point with band energies (80 atoms, 8 k-points, bands at 2 k-points): 3.5 min on 32 vCPUs (AMD EPYC).", "Our DFT code, r²SCAN DFPT Γ-point phonons, permittivity and Born charges with their ground state (80 atoms, 16 k-points, further k-points of its own for the field's response): 4.7 min on 16 vCPUs (AMD EPYC).", "pydefect, finite-size charge corrections, 34 runs: 2 to 4 s each on 4 vCPUs, summing to 95 s.", "Its runs, timed or not, include those on the perfect crystal, and any on an element, but not those behind its hull of competing phases."]}}